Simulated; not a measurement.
{"material": "amorphous Ta₀.₅Ti₀.₅O₁.₆₄N₀.₄₁ on GaN", "family": "amorphous insulators on GaN and silicon carbide", "design": {"channel": "GaN", "host": "Ti", "guest": "Ta", "share": 0.5, "nitrogen": 0.2}, "what": "band alignment of amorphous Ta₀.₅Ti₀.₅O₁.₆₄N₀.₄₁ on GaN(0001)", "method": "The line-up is the mean of 10 stacks in r²SCAN, and the insulator's edges are the median of 6 vibrating cells in dielectric-dependent PBE0. All were quenched with the learned potential PET-MAD. The channel's edges are HSE06's, with spin–orbit coupling. The code is our DFT code, but for the channel's lattice and spin–orbit shift and the permittivity, which are VASP's. The interfaces are abrupt, with no interlayer. A stack has a gap if r²SCAN gives it over 0.3 eV at its one k-point. The others are averaged in, and the barriers are unsound if they are the majority. The optical permittivity is from r²SCAN in VASP.", "check_against_measurements": {"summary": "Barriers for holes were compared with 18 photoemission values from three groups, mostly of simple oxides on GaN. A change of insulator within one group's values was 0.63 eV off, against 1.03 eV for predicting no change, but among the metal oxides alone it was hardly better than predicting no change. Barriers for electrons failed the same check (1.6 eV off, no better than no change), and oxynitrides, the interface's own dipole and the other properties are unchecked.", "properties": {"barrier for holes": {"bar": "missed, with an error in a change of 0.63 eV, where 0.5 was allowed and predicting no change gives 1.03", "least_change_taken_as_resolved": "0.65 eV"}}, "failed": {"barrier for electrons": "an error in a change of 1.63 eV, against a bar of 0.50 and 1.60 for predicting no change"}}, "known_limit": "Against 12 measured cases on GaN and SiC, ten of this method's conduction edges were within about 0.8 eV, as often high as low. MgO's was about 3 eV too low, and that of an oxide of Al and Ti 1.5 eV too high. So a change in the barrier for electrons between insulators was no better than predicting none.", "caveats": ["By our own rule, a cell is partly crystallised if its cations' strongest Bragg peak is over half a perfect crystal's. Glassy ones have 0.15 to 0.4 of it, and some lie between.", "The hybrid's gaps of these glasses can miss those of real films by about 2 eV either way. Silica's is 9.9 eV against a measured 8.9 (Afanas'ev and Stesmans, 2000), and MgO's barriers on GaN are 2.3 eV for holes and 0.1 for electrons, against a measured 1.2 and 2.8 (Supardan and colleagues, 2019)."], "against_photoemission": "This very pair wasn't compared. In the check's Ta₂O₅ on GaN, the insulator's conduction edge over the channel's valence edge is 0.78 eV above one group's measured value, and the barrier for holes is 0.44 eV above one group's measured value. In the check's TiO₂ on GaN, the insulator's conduction edge over the channel's valence edge is 0.53 eV above one group's measured value, and the barrier for holes is 0.34 eV above one group's measured value. Nitrogen moves the valence edge, and this design may miss by another amount.", "percent_of_stacks_with_a_gap": 100.0, "channel_gap_ev": 3.154, "values": {"electron_barrier_ev": 0.455, "hole_barrier_ev": 0.08, "insulator_gap_ev": 3.689, "density_g_cm3": 5.967, "optical_permittivity": 5.34}, "standard_errors_of_sampling": {"electron_barrier_ev": 0.076, "hole_barrier_ev": 0.086, "insulator_gap_ev": 0.067, "density_g_cm3": 0.126, "optical_permittivity": 0.116}, "partly_crystallised_but_counted_with_the_rest": {"stacks": "0 of 10", "cells_of_the_glass": "0 of 6"}, "definitions": "The barrier for holes is the channel's valence edge less the insulator's, and that for electrons is the insulator's conduction edge less the channel's. By our own rule, the glass's valence edge passes over one filled level for every 20 anions, which in oxides usually puts it 0.2 to 0.7 eV under the highest, and with nitrogen can put it further. Its conduction edge passes over up to as many empty levels that are spread over fewer than ten atoms.", "run_times": ["r²SCAN and HSE06 on the channel's crystal in our DFT code (4 atoms): 11 s on 16 vCPUs (Intel Xeon).", "melt, quench and vibrations of the glass with PET-MAD, 6 runs (103 atoms): 1,838 to 2,485 s each on 4 vCPUs (AMD EPYC).", "r²SCAN relaxation of the glass in our DFT code, 6 runs (103 atoms): 249 to 842 s each on 16 vCPUs (AMD EPYC, Intel Xeon).", "levels of the glass in our DFT code, once with HSE06 and twice with dielectric-dependent PBE0, 6 runs (103 atoms): 284 to 391 s each on 16 vCPUs (AMD EPYC, Intel Xeon).", "melt and quench of the insulator on the channel with PET-MAD, 10 runs (286 atoms): 745 to 3,928 s each on 16 vCPUs (AMD EPYC, Intel Xeon).", "r²SCAN relaxation of the stack in our DFT code, 10 runs (376 atoms): 342 to 1,274 s each on 16 vCPUs (AMD EPYC, Intel Xeon)."]}